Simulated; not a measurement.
{"defect": "a vacancy of O", "place": "4.5 Å into the amorphous SiO₂ from interface 1, Si(111) under SiO₂", "stack": "SiO₂ on Si(111)", "series": ["the O vacancy in a stack of SiO₂ on Si(111), by its depth at interface 1, Si(111) under SiO₂"], "model": "The clean cell has 273 atoms and is 11.5 × 13.3 Å in the plane. It repeats 18 Å of Si and 12 Å of amorphous SiO₂, with no vacuum. In the plane the Si has r²SCAN's lattice constant (a = 5.444 Å). The film is one small, fully bonded network of about 2.3 g/cm³, which stands in for the glass. The channel's atoms with one, two and three bonds to O number 10, 1 and 0 at interface 1, and 10, 0 and 0 at interface 2. The cell is one of 48 networks that were annealed by switching bonds under a model of springs, with six H atoms on chosen sorts of site. The learned potential PET-MAD relaxed the lowest, and r²SCAN chose among eight for a low energy, a clean gap, a small field in the channel and a usual density. The cell was aged until 47 anneals and pushes with PET-MAD proposed nothing that r²SCAN put 0.01 eV lower. r²SCAN then relaxed its atoms and its period. A real interface has many local structures, and this is only one.", "method": "Plane-wave PAW DFT in our DFT code, with waves that fade out about a cutoff of 510 eV and end at 561, the one k-point (¼, ¼, ¼) and 0.01 eV of Gaussian smearing. The meta-GGA r²SCAN and the screened hybrid HSE06 each relaxed all the atoms, at a fixed lattice. The learned potential PET-MAD, which knows no charge, relaxed 48 starts near this site and proposed 11 forms. Rough neutral single points, and then the relaxed states' orbitals, suggested which charges could be stable with the Fermi level between about -1.6 and 2.7 eV on HSE06's scale below. No charge past ±4 was tried, nor past ±2 in a cell that differs from the clean one only by an O atom or an added H. r²SCAN relaxed the likeliest forms, and some that were built by rule, with the charge +2, +1 or 0. In each charge that it held, it also relaxed any new form among the lowest two that another learned potential found from those forms and 32 or more distortions. That search had two rounds, whose starts and forms are counted together, repeats included. The second had more and other distortions, and handed up to twice as many forms to r²SCAN. HSE06 relaxed the lowest of them and further starts, with the charge +2, +1 or 0. Each charge's lowest state was then solved again, in every functional, with a free spin and a search for lower electronic states. A charge counts only if it stays at the defect. Its periodic images are removed by this study's own solution of Komsa and Pasquarello's model, with a Gaussian charge and a fitted dipole between layers of calculated permittivity, lined up at the far atoms. As a check, HSE06 relaxed each state again in a cell of twice the area, without that search. A layer's band edges are calculated apart, in the same functional on a k-mesh, and lined up by the potential at its inner atoms. They are the bulk material's, and lack a thin layer's confinement, though a monolayer's are those of the lone sheet. A crystal's have r²SCAN's shift from spin–orbit coupling, which nothing else has, and a glass's lie in the tails of its bands. No energy has vibrations or temperature.", "known_errors": "Against 10 measured levels of dangling bonds at Si and SiC under SiO₂, HSE06 was 0.58 eV off on average (28% of the gap). That failed our check, as it did no better between like cases than predicting no change. On Si its +1/0 levels were on average 0.31 eV too low (28%), and its 0/−1 levels 0.13 eV too high (12%). On SiC those of a C adatom over a second-layer C, which may not be the measured centre, were 2.01 eV too high (62%). Against 46 measured levels of main-group defects in bulk crystals, placed in the middle of such stacks' channels, HSE06 gave a value for 43, and was 0.13 eV off on average (7% of the gap). That missed our marks, but beat predicting no change between like cases. Against 24 measured levels of transition metals placed likewise, HSE06 was 0.18 eV off on average (13% of the gap). That passed our check. Against 9 measured levels in insulators, which are less surely assigned, HSE06 gave a value for 7, and was 0.54 eV off on average (8% of the insulator's calculated gap), mostly too low. That missed our marks, but beat predicting no change between like cases. Against 36 measured valence offsets at insulators, HSE06 was 0.73 eV off on average (36% of their size), mostly too low. That missed our marks, but beat predicting no change between like cases. HSE06's isotropic hyperfine couplings were a median of 22% from 9 measured ones. That missed our marks, but beat predicting no change between like cases. This stack's HSE06 barrier for holes from Si into amorphous SiO₂, as a mean over its interfaces, is 0.90 eV (20%) under the median of 4 laboratories' measurements. This stack's HSE06 barrier for electrons from the valence edge of Si into amorphous SiO₂, as a mean over its interfaces, is 0.34 eV (8%) under the median of 2 laboratories' measurements. A 4×4 k-mesh moved r²SCAN's formation energies of seven defects by up to 0.03 eV (about 1%) in a stack on Si that is 12 Å wide, and a Si vacancy's by 0.18 eV (about 5%) in one of 11 Å. The search for forms had one round unless the method says two, and it can miss a lower one, above all in a glass. After one round, a harder search put some charge over 0.1 eV lower in r²SCAN in 18 of 70 random defects, by 0.55 eV on average (19% of those formation energies) and up to 1.3. After two, a third round did so in 8 of 50 others, by 0.47 eV on average (23% of those formation energies) and up to 1.0. A state with fewer than two unpaired electrons had our DFT code's light search for lower electronic states, and its standard one lowered none of 180 such states. In 139 defects, VASP's r²SCAN levels on the same structures differed by 0.02 eV on average (0.8% of the first layer's HSE06 gap).", "notes": ["The defect may have further levels in its own layer's wider gap, since a charge whose orbital lies in the bands of Si can't be kept on it here.", "At a level outside the gap of Si, one of the two charges would in time give its carrier to those bands. It stays at the defect here, since this thin cell's gap is wider or its own atoms hold it."], "conventions": "Edges, levels and orbitals count from each functional's own valence edge of Si, where that layer comes nearest to the defect. A formation energy has the Fermi level there, and exchanges atoms with O₂ molecules. Atoms keep their numbers in the clean stack. The near atoms' places count from the defect's centre, with z across the layers. Each is at its periodic image nearest that, so a bond may cross the cell's edge. An IAO charge is an atom's charge in our DFT code's intrinsic atomic orbitals. A distortion includes any shift of whole layers against each other, which so small a cell can exaggerate.", "the_site_in_the_clean_stack_in_HSE06": {"atoms": [{"atom": "O255", "bonds_angstrom": ["Si 1.610", "Si 1.617"], "bond_angles_degrees": [148.2], "iao_charge": -0.92}], "distances_between_its_neighbours_angstrom": [3.1]}, "band_edges_eV": {"HSE06": {"Si": {"valence": 0.0, "conduction": 1.13}, "amorphous SiO₂": {"valence": -3.55, "conduction": 3.92}}, "HISS": {"Si": {"valence": 0.0, "conduction": 1.41}, "amorphous SiO₂": {"valence": -4.05, "conduction": 4.49}}, "TASK": {"Si": {"valence": 0.0, "conduction": 1.0}, "amorphous SiO₂": {"valence": -3.32, "conduction": 5.18}}, "r²SCAN": {"Si": {"valence": 0.0, "conduction": 0.76}, "amorphous SiO₂": {"valence": -2.98, "conduction": 3.39}}, "G₀W₀ from HSE06, in the bulk crystal, on HSE06's scale, with no like correction to the defect's levels": {"known_error": "G₀W₀'s edges aren't shown to be better than the hybrids'. It has no vertex terms or vibrations, its gap of Si is 1.41 eV, or 26% over the 1.12 measured at room temperature, and a start from r²SCAN made seven crystals' gaps 6 to 15% narrower.", "Si": {"valence": -0.55, "conduction": 0.86}}}, "lowest held charges as the Fermi level rises through the gap of Si": {"HSE06": ["0"], "HISS": ["0"], "TASK": ["0"], "r²SCAN": ["0"]}, "charge_transition_levels": [{"charges": "+2/+1", "eV": {"HSE06": -0.61, "HISS": -0.45, "TASK": -0.99, "r²SCAN": -0.97}, "against Si": {"under the valence edge": ["HSE06", "HISS", "TASK", "r²SCAN"]}, "in_HSE06": {"both_charges_can_be_the_lowest": false, "from the edges of Si, eV": {"over_valence": -0.61, "under_conduction": 1.73}, "from the edges of amorphous SiO₂, eV": {"over_valence": 2.95, "under_conduction": 4.53}, "eV in a cell of twice the area": -0.51}}, {"charges": "+2/0", "eV": {"HSE06": -1.23, "HISS": -1.04, "TASK": -1.57, "r²SCAN": -1.53}, "against Si": {"under the valence edge": ["HSE06", "HISS", "TASK", "r²SCAN"]}, "in_HSE06": {"both_charges_can_be_the_lowest": true, "mass_weighted_distortion_angstrom_root_u": 11.9, "note": "The two charges differ in their bonds, so the distortion and any relaxation energy include that rebonding, which may have a barrier.", "from the edges of Si, eV": {"over_valence": -1.23, "under_conduction": 2.36}, "from the edges of amorphous SiO₂, eV": {"over_valence": 2.32, "under_conduction": 5.15}, "eV in a cell of twice the area": -1.17}}, {"charges": "+1/0", "eV": {"HSE06": -1.85, "HISS": -1.63, "TASK": -2.15, "r²SCAN": -2.09}, "against Si": {"under the valence edge": ["HSE06", "HISS", "TASK", "r²SCAN"]}, "in_HSE06": {"both_charges_can_be_the_lowest": false, "mass_weighted_distortion_angstrom_root_u": 10.5, "note": "The two charges differ in their bonds, so the distortion and any relaxation energy include that rebonding, which may have a barrier.", "from the edges of Si, eV": {"over_valence": -1.85, "under_conduction": 2.98}, "from the edges of amorphous SiO₂, eV": {"over_valence": 1.7, "under_conduction": 5.77}, "eV in a cell of twice the area": -1.83}}], "U = E(q+1) + E(q−1) − 2E(q), in eV, by q": {"+1": {"HSE06": -1.24, "HISS": -1.18, "TASK": -1.17, "r²SCAN": -1.13}}, "charge_states": [{"charge": "+2", "formation_energy_eV": {"HSE06": 7.8, "HISS": 7.88, "r²SCAN": 8.58}, "in_HSE06": {"net_spin_moment_mu_B": 0, "atoms": [{"atom": "Si173", "bonds_angstrom": {"O214": 1.545, "O195": 1.553, "O231": 1.556}, "bond_angles_degrees": [117.9, 120.9, 121.2], "iao_charge": 1.91, "iao_charge_in_the_clean_stack": 1.85}, {"atom": "Si184", "bonds_angstrom": {"O257": 1.584, "O246": 1.591, "O261": 1.677, "O233": 1.792}, "bond_angles_degrees": [82.1, 99.4, 108.3, 110.0, 128.1, 128.7], "iao_charge": 1.84, "iao_charge_in_the_clean_stack": 1.85}], "distances_across_the_defect_angstrom": {"Si173–Si184": 4.41}, "new_bonds_angstrom": {"Si184–O233": 1.79}, "largest_move_of_a_host_atom_angstrom": {"within 5 Å": 0.86, "beyond": 0.47}, "localised_orbitals": [{"eV": 1.23, "spin": "both", "filling": 0.0, "share_on_the_near_atoms": 0.86, "largest_shares": {"Si173": 0.39, "O214": 0.11, "O231": 0.1, "O195": 0.09}}], "included_correction_for_periodic_images_eV": 0.61, "near_atoms_angstrom": {"O214": [-0.5, 2.03, 0.35], "Si173": [-0.27, 1.29, 1.69], "O261": [0.76, -2.05, 0.94], "Si184": [0.49, -2.34, -0.69], "O247": [1.55, 0.93, -2.04], "O195": [-1.46, 0.51, 2.29], "O257": [-0.85, -2.21, -1.52], "O246": [1.69, -1.69, -1.52], "O231": [1.11, 1.35, 2.41], "Si155": [2.52, -0.38, -2.1], "Si159": [-0.26, 3.54, -0.32], "O225": [1.0, 3.4, -1.24], "O248": [3.72, -0.14, -1.06], "Si156": [-1.84, -1.94, -2.83], "O264": [-1.08, -0.83, -3.74], "O233": [0.33, -4.03, -0.12], "O223": [-3.2, -1.47, -2.09], "Si160": [-2.82, 1.05, 3.1]}}, "change of HSE06's formation energy in a cell of twice the area, eV": -0.13}, {"charge": "+1", "formation_energy_eV": {"HSE06": 7.2, "HISS": 7.42, "r²SCAN": 7.61}, "in_HSE06": {"net_spin_moment_mu_B": 1, "atoms": [{"atom": "Si173", "bonds_angstrom": {"O214": 1.61, "O195": 1.616, "O231": 1.625}, "bond_angles_degrees": [106.4, 109.0, 111.3], "iao_charge": 1.41, "iao_charge_in_the_clean_stack": 1.85}, {"atom": "Si184", "bonds_angstrom": {"O257": 1.593, "O246": 1.594, "O261": 1.67, "O233": 1.808}, "bond_angles_degrees": [81.5, 97.6, 108.7, 109.2, 126.2, 132.9], "iao_charge": 1.83, "iao_charge_in_the_clean_stack": 1.85}], "distances_across_the_defect_angstrom": {"Si173–Si184": 3.79}, "new_bonds_angstrom": {"Si184–O233": 1.81}, "largest_move_of_a_host_atom_angstrom": {"within 5 Å": 0.81, "beyond": 0.47}, "hirshfeld_spins": {"Si173": 0.64}, "hyperfine_couplings_MHz": [{"atom": "Si173", "isotope": "Si-29", "isotropic": -1111.0, "principal_values": [-1224.9, -1054.2, -1053.8]}, {"atom": "O195", "isotope": "O-17", "isotropic": -87.3, "principal_values": [-101.5, -80.6, -79.7]}, {"atom": "O231", "isotope": "O-17", "isotropic": -84.4, "principal_values": [-101.0, -76.6, -75.7]}, {"atom": "O214", "isotope": "O-17", "isotropic": -79.2, "principal_values": [-100.4, -69.1, -68.0]}], "localised_orbitals": [{"eV": -1.49, "spin": "up", "filling": 1.0, "share_on_the_near_atoms": 0.78, "largest_shares": {"Si173": 0.47, "O214": 0.08}}, {"eV": 1.73, "spin": "down", "filling": 0.0, "share_on_the_near_atoms": 0.8, "largest_shares": {"Si173": 0.4, "O261": 0.08}}], "included_correction_for_periodic_images_eV": 0.15, "near_atoms_angstrom": {"Si173": [-0.16, 0.84, 1.37], "O214": [-0.64, 2.1, 0.48], "Si184": [0.5, -2.29, -0.64], "O261": [0.84, -2.08, 0.98], "O195": [-1.42, 0.42, 2.28], "O247": [1.56, 0.9, -2.1], "O257": [-0.84, -2.19, -1.49], "O246": [1.7, -1.7, -1.51], "O231": [1.08, 1.25, 2.35], "Si155": [2.53, -0.39, -2.1], "Si159": [-0.29, 3.49, -0.22], "O225": [0.97, 3.31, -1.18], "Si156": [-1.83, -1.93, -2.8], "O248": [3.72, -0.13, -1.06], "O264": [-1.07, -0.82, -3.73], "O233": [0.32, -4.01, -0.11], "O223": [-3.19, -1.47, -2.09], "Si160": [-2.72, 1.04, 3.02]}}, "change of HSE06's formation energy in a cell of twice the area, eV": -0.03}, {"charge": "0", "formation_energy_eV": {"HSE06": 5.34, "HISS": 5.8, "r²SCAN": 5.52}, "in_HSE06": {"net_spin_moment_mu_B": 0, "atoms": [{"atom": "Si173", "bonds_angstrom": {"O214": 1.612, "O195": 1.625, "O231": 1.651, "Si184": 2.43}, "bond_angles_degrees": [104.5, 108.0, 108.4, 110.0, 110.5, 115.2], "iao_charge": 1.4, "iao_charge_in_the_clean_stack": 1.85}, {"atom": "Si184", "bonds_angstrom": {"O246": 1.631, "O261": 1.651, "O257": 1.657, "Si173": 2.43}, "bond_angles_degrees": [92.3, 100.9, 109.3, 116.0, 116.8, 121.8], "iao_charge": 1.42, "iao_charge_in_the_clean_stack": 1.85}], "distances_across_the_defect_angstrom": {"Si173–Si184": 2.43}, "new_bonds_angstrom": {"Si173–Si184": 2.43}, "largest_move_of_a_host_atom_angstrom": {"within 5 Å": 0.72, "beyond": 0.25}, "localised_orbitals": [{"eV": -2.86, "spin": "both", "filling": 1.0, "share_on_the_near_atoms": 0.51, "largest_shares": {"Si173": 0.13, "Si184": 0.13, "O261": 0.05, "O214": 0.05}}], "included_correction_for_periodic_images_eV": 0.0, "near_atoms_angstrom": {"Si173": [-0.14, 0.62, 1.11], "Si184": [0.32, -1.31, -0.3], "O214": [-0.43, 1.91, 0.19], "O246": [1.6, -1.2, -1.3], "O257": [-0.83, -1.94, -1.31], "O195": [-1.45, 0.35, 2.03], "O261": [0.73, -2.25, 1.0], "O231": [1.05, 1.0, 2.19], "O247": [1.58, 1.21, -2.25], "Si155": [2.49, -0.12, -2.1], "Si159": [-0.26, 3.44, -0.25], "Si156": [-1.75, -1.82, -2.67], "O264": [-1.04, -0.72, -3.66], "O225": [1.0, 3.59, -1.22], "O248": [3.75, 0.15, -1.16], "O223": [-3.18, -1.38, -2.06], "Si160": [-2.69, 0.94, 2.88]}}, "change of HSE06's formation energy in a cell of twice the area, eV": -0.01}], "to_add_to_HSE06's_formation_energies_eV": {"with O from amorphous SiO₂ that is in equilibrium with the element Si": -4.29}, "agreement_of_the_functionals": {"formation_energies_of_one_sign": "3 of 3"}, "run_times": ["r²SCAN relaxation in our DFT code, 10 runs (272 to 273 atoms): 68 to 564 s each on 16 vCPUs (AMD EPYC, Intel Xeon, Intel Xeon 6975P-C).", "search of the defect's forms with the learned potential PET-MAD, 2 runs (272 atoms): 485 to 606 s each on 16 vCPUs (AMD EPYC).", "r²SCAN single point with a search for lower states in our DFT code, 4 runs (272 to 273 atoms): 159 to 204 s each on 16 vCPUs (AMD EPYC, Intel Xeon).", "r²SCAN rough single points on the proposed forms in our DFT code, 3 runs (272 atoms): 32 to 117 s each on 16 vCPUs (AMD EPYC, AMD EPYC 9R45, Intel Xeon).", "relaxations with a learned potential, and not DFT, 6 runs (272 atoms): 5 to 13 s each on one shared H100.", "HSE06 relaxation in our DFT code, 4 runs (272 to 273 atoms): 340 to 1,171 s each on 16 vCPUs (AMD EPYC, AMD EPYC 9755, Intel Xeon).", "HSE06 single point with a search for lower states in our DFT code (273 atoms): 35 s on one H200.", "HSE06 single point with a search for lower states in our DFT code, 3 runs (272 atoms): 643 to 1,110 s each on 32 vCPUs (AMD EPYC, Intel Xeon).", "HISS single point with a search for lower states in our DFT code, 3 runs (272 atoms): 927 to 1,179 s each on 32 vCPUs (AMD EPYC, AMD EPYC 9755, Intel Xeon).", "HISS single point with a search for lower states in our DFT code (273 atoms): 85 s on one H200.", "TASK single point with a search for lower states in our DFT code, 4 runs (272 to 273 atoms): 125 to 477 s each on 16 vCPUs (AMD EPYC, AMD EPYC 9755).", "HSE06 relaxation in our DFT code (546 atoms): 43 s on one H200.", "HSE06 relaxation in our DFT code, 3 runs (545 atoms): 40 to 88 s each on one H100."]}